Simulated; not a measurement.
{"formula": "TlCaHfF7", "space_group": "Cmcm", "property": "electric field gradients and quadrupole couplings", "method": {"name": "r²SCAN", "program": "dft", "known_error": "In our tests on 74 crystals, 83 quadrupole couplings of various elements lay typically 10% from the measured ones, and within 25% four times in five, though small ones can be far off."}, "notes": ["The gradients are for atoms at rest. Vzz is the tensor's principal value of largest size. A coupling is the size of eQVzz/h, for the isotope's tabulated quadrupole moment Q (Stone, IAEA, INDC(NDS)-0833, 2021). A site's number counts its element's sites in the structure's order.", "Spin–orbit coupling is left out, which can move the gradients at and beside Tl and Hf. In our tests it moved some heavy elements' by next to nothing, and Bi's in Bi₂Se₃ by over half.", "We haven't compared a gradient at Tl with measurement, so the known error doesn't cover it.", "The remaining notes are on the crystal's structure and ground state.", "The gap of a halide in r²SCAN is typically 25 to 35% too narrow, by our tests.", "With spin–orbit coupling a gap in r²SCAN is usually too narrow, so it needn't be nearer the real one than the gap without."], "caution": "Some of these results are doubtful; see the notes after them.", "structure": {"cell": {"a": 6.876, "b": 11.097, "c": 8.507}, "sites": [["Tl", "4a", 0, 0, 0], ["Ca", "4c", 0, 0.3101, 0.25], ["Hf", "4c", 0, 0.6952, 0.25], ["F", "4c", 0, 0.5126, 0.25], ["F", "8f", 0, 0.2955, 0.5142], ["F", "8g", 0.1751, 0.8499, 0.25], ["F", "8g", 0.2078, 0.1435, 0.25]], "relaxed_in": "r²SCAN", "starting_structure": "a calculated one from the Materials Project"}, "values": {"sites": {"Tl": {"Vzz_1e21_V_per_m2": -6.63, "asymmetry": 0.62}, "Ca": {"Vzz_1e21_V_per_m2": -1.44, "asymmetry": 0.82, "Vzz_axis": "along a (towards a neighbouring F)", "isotope": "43Ca", "quadrupole_coupling_size_MHz": 1.42, "highest_NQR_line_MHz": 0.283}, "Hf": {"Vzz_1e21_V_per_m2": -5.63, "asymmetry": 0.03, "isotope": "177Hf", "quadrupole_coupling_size_MHz": 458, "highest_NQR_line_MHz": 98.2}, "F1": {"Vzz_1e21_V_per_m2": -6.25, "asymmetry": 0.97}, "F2": {"Vzz_1e21_V_per_m2": 4.04, "asymmetry": 0.12}, "F3": {"Vzz_1e21_V_per_m2": 4.19, "asymmetry": 0.94}, "F4": {"Vzz_1e21_V_per_m2": 4.71, "asymmetry": 0.9}}}, "ground_state": {"method": "r²SCAN", "program": "dft", "energy_above_hull_meV_per_atom": 0, "magnetic_order": "none"}, "notes_on_the_results": {"notes": ["Where the asymmetry is near 1, Vzz's sign and axis say little."]}, "run_times": {"this_property": ["r²SCAN single point with electric field gradients (20 atoms, 144 k-points): 36 s on 4 vCPUs (Intel Xeon)."]}}